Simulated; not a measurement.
{"formula": "Y2RuSn2", "space_group": "C2/m", "property": "electric field gradients and quadrupole couplings", "method": {"name": "r²SCAN", "program": "dft", "known_error": "In our tests on 74 crystals, 83 quadrupole couplings of various elements lay typically 10% from the measured ones, and within 25% four times in five, though small ones can be far off."}, "notes": ["The gradients are for atoms at rest. Vzz is the tensor's principal value of largest size. A coupling is the size of eQVzz/h, for the isotope's tabulated quadrupole moment Q (Stone, IAEA, INDC(NDS)-0833, 2021). A site's number counts its element's sites in the structure's order.", "Spin–orbit coupling is left out, which can move the gradients at and beside Sn. In our tests it moved some heavy elements' by next to nothing, and Bi's in Bi₂Se₃ by over half."], "caution": "Some of these results are doubtful; see the notes after them.", "values": {"sites": {"Y1": {"Vzz_1e21_V_per_m2": -6.75, "asymmetry": 0.31}, "Y2": {"Vzz_1e21_V_per_m2": -1.56, "asymmetry": 0.94}, "Ru": {"Vzz_1e21_V_per_m2": 5.98, "asymmetry": 0.04, "Vzz_axis": "towards a neighbouring Sn", "isotope": "101Ru", "quadrupole_coupling_size_MHz": 66.5, "highest_NQR_line_MHz": 19.9}, "Sn1": {"Vzz_1e21_V_per_m2": 17.7, "asymmetry": 0.71}, "Sn2": {"Vzz_1e21_V_per_m2": 15.2, "asymmetry": 0.34}}}, "structure": {"cell": {"a": 10.999, "b": 4.438, "c": 10.976, "beta": 115.44}, "sites": [["Y", "4i", 0.0007, 0, 0.1691], ["Y", "4i", 0.1861, 0, 0.6268], ["Ru", "4i", 0.2804, 0, 0.1694], ["Sn", "4i", 0.3424, 0, 0.9475], ["Sn", "4i", 0.4716, 0, 0.6175]], "relaxed_in": "r²SCAN", "starting_structure": "a calculated one from the Alexandria database"}, "ground_state": {"method": "r²SCAN", "program": "dft", "energy_above_hull_meV_per_atom": 15, "magnetic_order": "none"}, "notes_on_the_results": {"notes": ["By Löwdin's projections, Ru's d orbitals hold 7.60 electrons, and dxy + dx²−y² − (dxz + dyz)/2 − dz² is −0.04, with z along the axis of Vzz. These counts move charge from anions to cations, so they compare only between sites with like neighbours, and to about 0.03 electron. A positive imbalance makes Vzz more positive, but uneven p orbitals, which aren't counted, often outweigh it.", "At Y1, Y2, Sn1 and Sn2, a coarser mesh of k-points may change the gradient by up to a quarter, or by 0.04 × 10²¹ V/m² where it is small.", "Where the asymmetry is near 1, Vzz's sign and axis say little.", "The remaining notes are on the crystal's structure and ground state.", "Learned potentials relaxed some other structures of this formula and put them higher, and DFT didn't calculate them, so one may still be lower."]}, "run_times": {"this_property": ["r²SCAN single point with electric field gradients, 2 runs (10 atoms): 21 s (960 k-points) and 36 s (1,800 k-points) on 16 vCPUs (AMD EPYC).", "r²SCAN single point (10 atoms, 450 k-points): 17 s on 16 vCPUs (AMD EPYC).", "Together these used 20 vCPU-minutes."]}}